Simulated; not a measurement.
{"formula": "BiSnSbO6", "space_group": "P312", "property": "electric field gradients and quadrupole couplings", "method": {"name": "r²SCAN", "program": "dft", "known_error": "In our tests on 74 crystals, 83 quadrupole couplings of various elements lay typically 10% from the measured ones, and within 25% four times in five, though small ones can be far off."}, "notes": ["The gradients are for atoms at rest. Vzz is the tensor's principal value of largest size. A coupling is the size of eQVzz/h, for the isotope's tabulated quadrupole moment Q (Stone, IAEA, INDC(NDS)-0833, 2021, and for Bi arXiv:2503.19488). The gradients are calculated with harder PAW data than usual, which can change the gradients at elements other than Bi by about a tenth.", "Spin–orbit coupling is left out, which can move the gradients at and beside Bi, Sn and Sb. In our tests it moved some heavy elements' by next to nothing, and Bi's in Bi₂Se₃ by over half.", "The remaining notes are on the crystal's structure and ground state.", "With spin–orbit coupling a gap in r²SCAN is usually too narrow, so it needn't be nearer the real one than the gap without."], "structure": {"cell": {"a": 5.357, "c": 4.965}, "sites": [["Bi", "1a", 0, 0, 0], ["Sn", "1d", "1/3", "2/3", 0.5], ["Sb", "1f", "2/3", "1/3", 0.5], ["O", "6l", 0.3697, 0.01, 0.2791]], "relaxed_in": "r²SCAN", "starting_structure": "a calculated one, made by putting other elements into a structure from the Materials Project or the Crystallography Open Database and relaxing it with the learned potential PET-OMat"}, "values": {"sites": {"Bi": {"Vzz_1e21_V_per_m2": -6.63, "asymmetry": 0.0, "Vzz_axis": "along c", "isotope": "209Bi", "quadrupole_coupling_size_MHz": 67.7, "highest_NQR_line_MHz": 11.3}, "Sn": {"Vzz_1e21_V_per_m2": 6.71, "asymmetry": 0.0}, "Sb": {"Vzz_1e21_V_per_m2": 4.77, "asymmetry": 0.0, "isotope": "121Sb", "quadrupole_coupling_size_MHz": 62.6, "highest_NQR_line_MHz": 18.8}, "O": {"Vzz_1e21_V_per_m2": -9.35, "asymmetry": 0.47, "isotope": "17O", "quadrupole_coupling_size_MHz": 5.79, "highest_NQR_line_MHz": 1.67}}}, "ground_state": {"method": "r²SCAN", "program": "dft", "energy_above_hull_meV_per_atom": 30, "magnetic_order": "none"}, "notes_on_the_results": {"notes": ["By Löwdin's projections, Bi's p orbital along the axis of Vzz holds 0.50 electrons, and the two across it 0.47 each on average. These counts move charge from anions to cations, so they compare only between sites with like neighbours, and to about 0.03 electron. In our tests an imbalance of under 0.2 electron followed the gradient poorly.", "The remaining notes are on the crystal's structure and ground state.", "Without spin–orbit coupling, a wide gap in r²SCAN of an oxide of Bi is typically within about 10% of the measured edge of absorption."]}, "run_times": {"this_property": ["r²SCAN single point with electric field gradients (9 atoms, 392 k-points, 800 eV cutoff): 20 s on 4 vCPUs (AMD EPYC).", "r²SCAN single point (9 atoms, 392 k-points): 14 s on 4 vCPUs (AMD EPYC).", "Together these used 2.3 vCPU-minutes."]}}